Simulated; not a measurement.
{"formula": "As2Se2S", "space_group": "R-3m", "property": "surface energy and band edges", "of": {"face": "(0 0 0 1)", "termination": "Se, with As at 1.47 Å beneath it as cut"}, "method": {"name": "r²SCAN+rVV10 on a slab, with HSE06 for the band edges that are marked so", "program": "dft", "known_error": "In our tests on ten faces, ionisation energies were on average 0.4 eV off in HSE06 and 0.8 in r²SCAN, and up to 1.1 and 1.7 too low (MgO), and seven faces' affinities 0.3 and 0.4 eV off on average, and up to 0.9 and 1.2; the surface energy is untested."}, "notes": ["Layers, chains or molecules can stay where the learned potential left them, with forces under the limit, so the outer atoms' moves are unsure.", "The cut breaks no bond between nearest neighbours.", "The slab is bare and stoichiometric. A learned potential (PET-OMat) chose its cut and starting positions, from which r²SCAN+rVV10 relaxed it, with its middle held. A reconstruction may have been missed."], "caution": "The crystal's structure or ground state is in some doubt; see the notes after the results.", "values": {"surface_energy_J_per_m2": 0.17, "cleavage_energy_meV_per_A2": 21.3, "ionisation_energy_eV": 5.2, "electron_affinity_eV": 4.59, "ionisation_energy_hse06_eV": 5.32, "electron_affinity_hse06_eV": 4.46, "gap_at_face_eV": 0.61, "tensile_surface_stress_averaged_over_directions_N_per_m": 0.2, "outer_atoms_move_out_from_slab_middle_A": {"Se": 0.01}}, "structure": {"cell": {"a": 3.718, "c": 27.74}, "sites": [["As", "6c", 0, 0, 0.3924], ["Se", "6c", 0, 0, 0.2212], ["S", "3a", 0, 0, 0]], "relaxed_in": "r²SCAN+rVV10", "starting_structure": "a calculated one from the Alexandria database", "slab": {"atoms": 15, "thickness_A": 27.7, "surface_cell": {"a": 3.72, "b": 3.72, "gamma": 120.0}}}, "ground_state": {"method": "r²SCAN+rVV10", "program": "dft", "energy_above_hull_meV_per_atom": 46, "magnetic_order": "none"}, "notes_on_the_results": {"notes": ["The remaining notes are on the crystal's structure and ground state.", "Another structure of this formula, one from our own calculations in space group P1, lies 44 meV per atom below the crystal.", "At its size, the gap in r²SCAN+rVV10 is typically 20 to 40% too narrow, by our tests, and can be under half the real one."]}, "run_times": {"this_property": ["The learned potential PET-OMat, first guess at the structure, which DFT may not use (5 atoms): 9 s on 4 vCPUs (AMD EPYC).", "The learned potential PET-OMat, screening and relaxations of candidate slabs, 3 runs (at most 128 atoms): from 48 s (1 face) to 2.9 min (14 faces) on 16 vCPUs (AMD EPYC), summing to 4.6 min.", "r²SCAN+rVV10 relaxation in a fixed cell (10 atoms, 36 k-points, cell with vacuum, 4 steps): 10 s on 4 vCPUs (Intel Xeon).", "r²SCAN+rVV10 relaxation in a fixed cell, 5 runs (cell with vacuum): from 7 s (15 atoms, 36 k-points, 2 steps) to 75 s (45 atoms, 12 k-points, 9 steps) on 16 vCPUs (AMD EPYC), summing to 3.6 min.", "r²SCAN+rVV10 single point, 6 runs: from 8 s (10 atoms, 64 k-points, cell with vacuum) to 36 s (5 atoms, 336 k-points) on 4 vCPUs (Intel Xeon), summing to 87 s.", "r²SCAN+rVV10 single point, 6 runs (cell with vacuum): from 12 s (30 atoms, 10 k-points) to 38 s (45 atoms, 24 k-points) on 16 vCPUs (AMD EPYC), summing to 2.2 min.", "r²SCAN+rVV10 single point with band energies, 3 runs (cell with vacuum): from 8 s (15 atoms, 64 k-points, bands at 16 k-points) to 67 s (45 atoms, 24 k-points, bands at 26 k-points) on 16 vCPUs (AMD EPYC), summing to 1.7 min.", "r²SCAN+rVV10 single point with band energies, 2 runs (5 atoms, bands at 1 k-point): 6 s (147 k-points) and 6 s (200 k-points) on 4 vCPUs (Intel Xeon).", "HSE06 single point with band energies (5 atoms, 147 k-points, bands at 5 k-points): 14 s on 16 vCPUs (AMD EPYC).", "HSE06 single point, 3 runs (cell with vacuum): from 9 s (10 atoms, 25 k-points) to 72 s (30 atoms, 10 k-points) on 16 vCPUs (AMD EPYC), summing to 2.3 min.", "Together these used 4.0 vCPU-hours.", "These runs were for 3 cuts of its faces together."]}}